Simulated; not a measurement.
{"material": "amorphous As₁₈Se₄₄Te₃₈", "family": "selector and phase-change alloys", "design": {"base": "Se", "second": "As", "second_percent": 18, "third": "Te", "third_percent": 38, "fourth": null, "fourth_percent": 0}, "nominal_atomic_percent": {"As": 18.0, "Se": 44.0, "Te": 38.0}, "method": "One cell of this glass. A learned potential (a NEP) made a melt of about 100 atoms at 1400 K. The DFT code then cooled it on r²SCAN+rVV10's own forces, from 1200 to 300 K at 14 K/ps under 0.3 GPa, at Γ, with large-core PAW datasets, a cutoff of 300 eV, a smearing of 0.15 eV, steps of 10 fs and a loose convergence of the electrons. It then relaxed the atoms and the volume at 0 K, with its usual datasets. One cell's values scatter about the glass's. The load was chosen to bring six trial glasses near their measured densities when a learned potential cooled them. So fast a quench leaves more disorder than a real glass has, and the composition may really crystallise or unmix. The DFT code calculated the cells in r²SCAN+rVV10 at Γ, without spin. A cell counts as relaxed if no force is over 0.15 eV/Å. A learned potential proposes how the ions follow a strain or a field, and directions in which it slides are pinned. That can leave one cell's modulus a fifth too high. The moduli are Voigt's averages, an upper bound. Neighbours are counted within 0.4 Å of the sum of their covalent radii but not across four-membered rings, and their means are over the atoms. The mean bond length averages each kind of bond's median. The formation energy is from the elements' crystals, in the same build and at the same cutoff but on their own k-meshes, with no correction. The electrons' responses are plain r²SCAN's. ε∞ and the Born charges are by perturbation theory, on a shifted 2×2×2 mesh. The spectrum is the DFT code's, of independent electrons on a 2×2×2 mesh, with the empty bands raised by HSE06's shift. Tauc's line is fitted where α is 100,000 to 400,000 per cm. The index is at 1550 nm, from that spectrum alone. The index leaves out the defects' absorption, below the Tauc gap or under 0.25 eV in r²SCAN. From that cut up to the foot of the range of Tauc's fit, or to 0.2 eV above the cut if that is higher, ε₂ is capped by a curve of Tauc's form, (1 − cut/E)², which is scaled to meet the spectrum there, so that ε₂ falls to zero with no step. That shape is a choice. The cut, and the share of ε₂ that the cap keeps, are the whole glass's. A nearly gapless cell's index can be a fifth from the others'. In plain r²SCAN this cell's gap is 0.64 eV at Γ, but 0.57 eV on the spectrum's mesh, so a gap at Γ overstates its band gap.", "check_against_measurements": "None of these values has been checked against measurements.", "atoms_in_the_cell": {"As": 18, "Se": 44, "Te": 38}, "density_g_per_cm3": 4.996, "youngs_modulus_gpa": null, "mean_coordination": 2.2, "mean_bond_length_angstrom": 2.54, "formation_energy_ev_per_atom": 0.058, "static_dielectric_constant": 15.076, "refractive_index": 3.35, "tauc_gap_ev": 1.074, "bulk_modulus_gpa": null, "shear_modulus_gpa": null, "electronic_dielectric_constant": 11.137, "hse06_gap_between_levels_at_gamma_ev": 0.991, "failures": [], "structure_relaxed_by_dft": {"cubic_cell_side_angstrom": 14.759, "positions_angstrom": {"As": [[5.92, 6.99, 11.239], [2.895, 7.457, 2.851], [14.402, 9.27, 3.223], [5.827, 12.043, 6.858], [6.867, 6.363, 7.53], [7.861, 2.299, 10.777], [6.547, 0.849, 14.077], [10.503, 6.14, 0.444], [10.563, 3.053, 4.96], [9.198, 10.27, 8.496], [5.634, 12.732, 12.326], [13.783, 0.821, 13.895], [1.685, 7.319, 11.626], [5.151, 10.997, 8.987], [10.163, 10.381, 10.827], [11.396, 9.38, 7.722], [11.036, 9.958, 1.408], [9.899, 7.63, 3.667]], "Se": [[10.66, 4.161, 13.795], [11.863, 7.082, 4.959], [1.731, 5.792, 9.687], [4.292, 1.35, 1.715], [8.25, 5.184, 9.085], [1.663, 7.772, 6.419], [14.641, 10.834, 5.067], [5.28, 7.498, 8.96], [8.382, 5.939, 4.442], [10.413, 14.224, 4.827], [7.863, 14.417, 0.971], [11.822, 8.833, 10.048], [6.691, 9.335, 3.008], [1.869, 9.634, 2.376], [4.976, 4.869, 10.535], [6.843, 12.065, 10.331], [4.087, 14.22, 11.182], [8.311, 6.77, 10.843], [6.856, 1.073, 8.947], [2.605, 13.985, 6.23], [11.413, 3.655, 9.041], [2.195, 3.713, 6.466], [8.122, 13.935, 4.346], [11.544, 13.45, 0.98], [10.829, 7.867, 13.547], [5.886, 4.317, 6.519], [4.856, 14.263, 6.829], [8.308, 4.162, 13.506], [5.039, 3.06, 12.067], [5.381, 8.818, 1.019], [11.329, 12.503, 11.015], [14.542, 9.169, 6.72], [4.466, 10.548, 12.18], [14.325, 10.512, 11.142], [4.335, 4.761, 0.943], [11.063, 10.949, 3.613], [1.262, 9.309, 10.127], [10.97, 7.054, 7.136], [8.094, 0.399, 12.281], [10.357, 11.687, 14.552], [10.885, 1.264, 3.352], [9.549, 4.335, 3.174], [14.359, 6.966, 12.56], [7.374, 2.858, 0.475]], "Te": [[0.971, 2.864, 10.878], [12.758, 5.27, 10.84], [9.167, 9.81, 4.945], [8.373, 8.714, 13.479], [2.182, 6.173, 0.68], [5.408, 8.64, 5.093], [12.892, 1.738, 7.27], [14.231, 0.503, 11.28], [2.525, 10.334, 13.875], [13.523, 10.807, 1.284], [7.302, 1.545, 5.016], [4.745, 14.119, 3.252], [2.628, 3.177, 13.066], [14.177, 6.21, 8.692], [1.241, 13.387, 2.218], [1.347, 14.106, 8.498], [7.388, 11.95, 0.613], [2.114, 0.469, 0.411], [4.618, 12.211, 1.309], [10.497, 1.81, 10.539], [13.509, 3.707, 1.934], [4.779, 4.597, 3.49], [13.77, 0.16, 2.92], [3.871, 10.884, 5.578], [6.705, 6.827, 0.085], [11.172, 0.65, 14.178], [2.904, 2.655, 4.222], [8.738, 1.747, 7.312], [14.152, 3.442, 13.949], [13.05, 3.826, 5.498], [1.059, 6.366, 4.36], [0.803, 12.165, 12.805], [2.863, 12.276, 10.052], [4.219, 2.9, 7.817], [12.956, 6.359, 1.413], [13.929, 14.302, 5.637], [12.193, 12.777, 8.628], [9.633, 12.698, 7.631]]}}, "notes_on_the_results": {"why_null": "Values of youngs_modulus_gpa, bulk_modulus_gpa and shear_modulus_gpa that aren't known to be sound are left out."}, "run_times": ["melt and quench on a learned NEP in LAMMPS, and an anneal on PET-MAD-S 1.6, of which only 4 hot melts are used here, 6 runs (100 atoms): 898 to 1,132 s each on 4 vCPUs (AMD EPYC).", "r²SCAN+rVV10 dynamics in the DFT code, for one of a quench's four stages, 16 runs (100 atoms): 174 to 291 s each on one H100.", "r²SCAN+rVV10 relaxation, 4 runs (100 atoms): 203 to 533 s each on 8 vCPUs (Intel Xeon).", "r²SCAN optical spectrum and HSE06 levels in the DFT code, 4 runs (100 atoms): 117 to 503 s each on 16 vCPUs (AMD EPYC, Intel Xeon).", "r²SCAN+rVV10 elastic constants in the DFT code, with the ions' moves proposed by the learned potential PET-MAD-S 1.6, 4 runs (100 atoms): 313 to 774 s each on 16 vCPUs (AMD EPYC, Intel Xeon).", "r²SCAN response to a field in the DFT code, 4 runs (100 atoms): 20 to 34 s each on one H100.", "r²SCAN+rVV10 force constants in the DFT code, along moves proposed by the learned potential PET-MAD-S 1.6, 4 runs (100 atoms): 129 to 480 s each on 16 vCPUs (AMD EPYC, Intel Xeon)."]}